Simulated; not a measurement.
{"material": "an amorphous solid of 50.4% CaO, 27.3% Al₂O₃, 9.2% BaO, 2.2% Y₂O₃, 4.8% B₂O₃, 6.2% MgO by moles", "nominal_atomic_percent": {"Al": 18.02, "B": 3.15, "Ba": 3.04, "Ca": 16.63, "Mg": 2.04, "O": 55.66, "Y": 1.46}, "how_its_cells_were_made": "The learned potential PET-MAD-S 1.6 cooled 6 melts of about 97 atoms (starting temperature 3400 to 4200 K) at 95 to 110 K/ps, with its pressure corrected to DFT's, to 45% of their starting temperature, and then to 300 K in a few ps. VASP, in r²SCAN+rVV10 without spin, then relaxed each glass's atoms and volume at 0 K. Springs kept the hot anions from pairing. So fast a quench leaves more disorder than a real glass has, and the composition may really crystallise or unmix.", "cell": "Number 5 of 6. One cell's values scatter about the glass's.", "atoms_in_the_cell": {"Al": 18, "B": 3, "Ba": 3, "Ca": 16, "Mg": 2, "O": 54, "Y": 1}, "structure": {"method": "A learned potential's quench, last relaxed in r²SCAN+rVV10 by our DFT code.", "cubic_cell_side_angstrom": 10.913, "positions_angstrom": {"Al": [[6.55, 0.68, 2.86], [1.38, 3.69, 8.92], [2.52, 6.82, 4.55], [0.92, 3.45, 0.95], [5.27, 3.31, 4.44], [6.92, 0.23, 6.22], [3.3, 4.42, 6.3], [4.27, 6.98, 6.84], [9.22, 8.08, 10.6], [10.41, 7.16, 4.89], [9.71, 4.89, 2.41], [7.24, 5.82, 0.66], [5.03, 6.06, 2.77], [10.26, 4.91, 6.93], [7.82, 10.54, 9.1], [4.07, 10.29, 1.93], [10.12, 1.99, 9.75], [5.34, 1.19, 10.72]], "B": [[10.65, 9.56, 1.7], [3.47, 8.46, 10.54], [2.16, 10.41, 7.32]], "Ba": [[1.43, 7.11, 1.44], [7.05, 3.15, 8.01], [4.41, 5.28, 9.71]], "Ca": [[8.29, 7.83, 7.58], [1.68, 10.57, 10.59], [1.05, 7.36, 8.23], [5.11, 9.63, 8.12], [5.21, 8.8, 4.43], [10.7, 1.2, 2.57], [6.19, 8.66, 0.38], [3.66, 1.74, 7.93], [8.23, 2.64, 1.07], [9.01, 10.42, 4.55], [1.13, 3.37, 4.4], [10.55, 1.19, 6.89], [8.19, 7.76, 3.1], [8.64, 2.81, 4.69], [6.86, 5.85, 5.68], [3.97, 2.71, 1.81]], "Mg": [[4.15, 0.9, 5.07], [9.16, 5.21, 9.35]], "O": [[4.85, 4.36, 3.1], [2.24, 5.21, 5.15], [3.5, 10.4, 3.62], [0.96, 10.15, 1.99], [2.17, 8.3, 10.17], [10.76, 2.03, 0.48], [8.54, 5.31, 7.27], [8.37, 1.21, 6.2], [2.05, 3.87, 10.56], [3.81, 0.62, 0.67], [7.4, 10.0, 7.48], [6.73, 10.48, 4.6], [9.85, 7.12, 9.33], [6.23, 1.7, 1.22], [0.69, 2.04, 8.79], [3.41, 7.93, 5.58], [9.25, 0.59, 9.16], [7.19, 5.39, 9.9], [5.59, 6.29, 1.11], [3.65, 8.87, 0.97], [1.06, 9.64, 7.07], [2.71, 3.75, 7.8], [2.64, 0.26, 6.23], [3.79, 2.92, 5.44], [10.1, 3.34, 3.11], [8.08, 4.75, 1.77], [3.1, 6.6, 8.02], [8.27, 1.17, 2.95], [3.44, 6.8, 3.06], [0.03, 4.97, 1.17], [7.97, 8.97, 9.8], [6.21, 6.92, 3.77], [8.93, 3.24, 9.78], [8.18, 7.33, 0.9], [1.8, 2.77, 2.31], [5.34, 0.74, 6.73], [10.89, 6.43, 6.37], [0.13, 0.59, 4.71], [4.8, 5.32, 6.44], [9.05, 8.22, 5.26], [6.73, 3.69, 5.27], [4.58, 8.23, 9.8], [5.29, 1.71, 3.66], [0.12, 4.82, 8.53], [9.67, 9.48, 2.62], [6.22, 10.91, 9.8], [1.04, 7.77, 4.18], [4.94, 2.52, 9.66], [2.83, 10.57, 8.51], [5.82, 10.06, 2.18], [9.77, 6.19, 3.57], [5.84, 7.79, 6.85], [10.47, 3.4, 6.07], [10.52, 9.05, 0.41]], "Y": [[1.59, 9.92, 4.63]]}}, "density": {"method": "The volume that VASP's r²SCAN+rVV10 gave after the learned potential's quench.", "known_error": "It was 4% from the measured density (root mean square) in 45 oxide glasses and dense films.", "g_per_cm3": 3.29}, "thermal_conductivity": {"method": "Calculated by the harmonic theory of Allen and Feldman, in r²SCAN+rVV10 without spin, by our plane-wave PAW DFT code. That relaxed the cell's atoms again at its volume, to 0.003 eV/Å, and found its force constants by perturbation theory, at 500 eV and Γ. They were interpolated to 4×4×4 wavevectors, with the long-ranged forces of the Born charges. A mode's diffusivity sums its couplings to the others by the heat flux, and we gave that sum's delta function a Gaussian's standard deviation of 1.2 meV, which is four spacings of the lower half of the modes. The modes have Bose–Einstein statistics, and the structure is frozen at every temperature. Anharmonicity, the long free paths of sound waves, any electrons' heat and a film's interfaces are left out.", "known_error": "It usually reads low, and it failed its check on films. For about 55 bulk oxide glasses at room temperature, it gave a median 0.8 of the measured value, and 0.65 to 1.1 for eight in ten. About a quarter of those were measured as diffusivities, which we multiplied by our own heat capacities. For 19 oxide and nitride films the median was 0.8 too, but that range was 0.5 to 1.6, and it predicted the changes between one laboratory's films no better than assuming none. In–Zn and In–Ga–Zn oxides read 0.45 to 0.75, and no oxide of Hf or Zr could be checked. Other temperatures are nearly unchecked, and the cold values can be much lower still, as Si₃N₄'s was at 100 K.", "at_300_k_w_per_m_k": 0.933, "along_x_y_and_z_at_300_k_w_per_m_k": [0.922, 0.902, 0.976], "by_temperature_w_per_m_k": {"100 K": 0.483, "150 K": 0.674, "200 K": 0.797, "250 K": 0.878, "300 K": 0.933, "400 K": 1.0, "500 K": 1.04, "600 K": 1.06}}, "dielectric_response": {"method": "Perturbation theory in r²SCAN+rVV10 by our DFT code, on a shifted 2×2×2 mesh, with the ions' part from the harmonic modes at Γ. One soft mode can dominate that part in a cell.", "known_error": "These weren't themselves checked against measurements. In 356 oxide cells both constants were a median 2% above those of a method in VASP, whose static constant erred by about 25% against measured oxides. That one was 1.6 to 1.8 times too high for five of nine films with much La or Zr, and only 0.4 to 0.6 of the four highest measured constants, those of Nb₂O₅, SrTa₂O₆, LaLuO₃ and a bismuth borate.", "electronic_dielectric_constant": 2.96, "static_dielectric_constant": 10.7, "mean_born_charges_e": {"Al": 2.51, "B": 1.87, "Ba": 2.61, "Ca": 2.34, "Mg": 1.98, "O": -1.92, "Y": 3.46}}, "run_times": ["r²SCAN+rVV10 relaxation, perturbation theory with a field and Allen–Feldman sums in our DFT code (97 atoms): 518 s on 16 vCPUs (AMD EPYC)."]}